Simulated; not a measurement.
{"formula": "Si3N4", "space_group": "Fd-3m", "property": "relaxed structure and ground state", "method": {"name": "r²SCANh", "program": "dft", "in_general": "The crystal is relaxed with density functional theory in a plane-wave PAW code, using r²SCANh, a hybrid of r²SCAN with a tenth of exact exchange, with spin. DFT starts from a learned potential's guess (PET-MAD or PET-OMat) where that lies near the starting structure, and from the starting structure too where the guess goes far. A few collinear magnetic orders are tried wherever a moment survives, and the relaxation keeps the starting symmetry unless such an order lowers it. All this is at 0 K, for perfectly ordered crystals, without zero-point energy, spin–orbit coupling, a Hubbard U or long-range dispersion forces. Here r²SCAN relaxes each crystal first and searches its magnetic orders. r²SCANh then relaxes it again on a coarser k-mesh, and its energy is corrected to the usual mesh by the change that r²SCAN shows between the two. That leaves an error of about 2 meV per atom in an insulator, and up to 20 in a metal. Where both functionals give a crystal no moments and a gap of over 0.15 eV, and r²SCAN shows that the coarser mesh displaces its structure, that is corrected in the same way."}, "values": {"volume_Å3_per_atom": 8.19, "density_g_per_cm3": 4.07, "formation_energy_eV_per_atom": -1.148, "band_gap_eV": 4.81, "least_direct_gap_eV": 4.83, "magnetic_order": "none"}, "structure": {"origin_choice": 2, "cell": {"a": 7.71}, "sites": [["Si", "8a", 0.125, 0.125, 0.125], ["Si", "16d", 0.5, 0.5, 0.5], ["N", "32e", 0.2574, 0.2574, 0.2574]], "relaxed_in": "r²SCANh", "starting_structure": "a calculated one from the Open Quantum Materials Database", "before_relaxation": {"space_group": "Fd-3m", "origin_choice": 2, "cell": {"a": 7.747}, "sites": [["Si", "8a", 0.125, 0.125, 0.125], ["Si", "16d", 0.5, 0.5, 0.5], ["N", "32e", 0.2574, 0.2574, 0.2574]]}}, "notes_on_the_results": {"notes": ["Relaxed Si₃N₄: space group Fd-3m, 14 atoms in the primitive cell, 8.19 Å³ per atom, 4.07 g/cm³", "Neighbours: Si1 has 4 N at 1.77 Å [SiN₄ tetrahedron]. Si2 has 6 N at 1.87 Å [SiN₆ octahedron, angles 86 to 94°]. N has 4 Si (1 at 1.77 and 3 at 1.87 Å). The shortest Si–Si distance is 2.73 Å.", "Formation energy: −1.148 eV per atom, from Si (space group Fd-3m) and N₂ molecules.", "Magnetism: no moments.", "r²SCAN had relaxed the crystal to 8.25 Å³ per atom.", "Band gap (r²SCANh): 4.81 eV, indirect, from a point near k = (0.29, 0.29, 0) to Γ. The least direct gap is 4.83 eV, at Γ. On this structure r²SCAN's gap is 4.06 eV, and its least direct gap is 4.09 eV. Here k is in the reciprocal axes of the conventional cell."]}, "run_times": {"this_calculation": ["r²SCAN single point, 4 runs (14 atoms): from 3 s to 4 s (both of those: 7×7×7 k-mesh) on 4 vCPUs, summing to 14 s.", "r²SCAN relaxation (14 atoms, 5×5×5 k-mesh, 5 steps): 4 s on 4 vCPUs (Intel Xeon 6975P-C).", "r²SCANh relaxation (14 atoms, 3×3×3 k-mesh, 5 steps): 18 s on 16 vCPUs (Intel Xeon).", "r²SCAN single point with band energies, 2 runs (14 atoms, 5×5×5 k-mesh): 7 s (bands at 11 k-points) and 8 s (bands at 33 k-points) on 4 vCPUs (AMD EPYC).", "r²SCANh single point with band energies (14 atoms, 4×4×4 k-mesh, bands at 1 k-point): 7 s on 16 vCPUs (AMD EPYC).", "Together these used 8.9 vCPU-minutes."]}}